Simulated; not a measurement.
{"formula": "Ti", "space_group": "Cmcm", "property": "optical response and colour of a metal", "method": {"name": "r²SCAN", "program": "dft", "known_error": "In our tests on 21 metals, its reflectance near 633 nm missed the measured one by 4 percentage points in the median, but by 19 to 28 in copper, TiN and AuAl₂, and in an earlier test by 38 in VN."}, "notes": ["The spectrum is that of independent particles, without local fields or spin–orbit coupling. The free electrons' damping isn't calculated, but taken as 0.1 eV. The transitions between bands are smeared by 0.1 eV, and their lifetimes, which would smooth peaks and dips, are left out.", "A reflectance is a flat surface's at normal incidence, and the colour is that of its mirror reflection in daylight. They and ε are means over polarisations. The film is free-standing and has that mean ε, and the sunlight is AM1.5G. The sphere is far smaller than the wavelength, and a value for a range is a mean over photon energy.", "These are the figures of the magnetic order that is given, and can change much with that order. The plasma energy and colour can be far off if the moments are false.", "The lowest plasmon is taken as the first energy at which ε₁ rises through zero with an ε₂ under 2, or under 5 if that zero is sharp. The strongest peak of energy loss can lie far higher. Over 8 eV ε₁ often grazes zero, so the plasmon can be many eV wide, and another zero could have counted. Its energy hasn't been tested against measurement."], "caution": "The crystal's structure or ground state is in some doubt; see the notes after the results.", "structure": {"cell": {"a": 2.811, "b": 10.767, "c": 4.56}, "sites": [["Ti", "4c", 0, 0.0631, 0.25], ["Ti", "4c", 0, 0.3178, 0.25]], "relaxed_in": "r²SCAN", "starting_structure": "a calculated one from the Alexandria database"}, "values": {"unscreened_plasma_energy_of_free_electrons_eV": 3.16, "least_unscreened_plasma_energy_over_polarisations_eV": 2.98, "polarisation_of_plasmon_and_onset": "none, as they are those of the mean ε", "lowest_plasmon_eV": 8.73, "interband_onset_eV": null, "reflectance_percent": {"450 nm": 56, "550 nm": 56, "633 nm": 59, "650 nm": 59}, "permittivity_at_633_nm": {"ε1": -0.38, "ε2": 28}, "interband_ε2": {"0.5 eV": 53, "0.75 eV": 40, "1 eV": 37, "1.25 eV": 33, "1.5 eV": 33, "2 eV": 27, "3 eV": 17, "5 eV": 6.6}, "plasmonic_quality_−ε1/ε2_at_633_nm": 0.01, "colour_CIELAB": {"L*": 80, "a*": 2, "b*": 1, "C*": 2}, "sunlight_absorbed_by_an_opaque_piece_percent": 41, "daylight_through_a_10_nm_film_percent": 18, "width_of_hyperbolic_range_eV": 0.0, "absorption_of_a_small_sphere_in_water_um2_per_um3": {"400 to 700 nm": 12, "700 to 1350 nm": 3.9}, "mean_interband_ε2_from_800_to_2500_nm": 38}, "measured": ["Measured on Ti (P63/mmc): plasma energy 2.52 eV (Drude fit by eye to infrared optical constants)."], "ground_state": {"method": "r²SCAN", "program": "dft", "energy_above_hull_meV_per_atom": 29, "magnetic_order": "ferrimagnetic"}, "notes_on_the_results": {"notes": ["The free electrons' plasma energy is 3.16 eV (3.3 along a, 3.0 along b and 3.2 along c). The mean ε₁ first rises through zero at 0.66 eV, but with an ε₂ of 46 that is too damped to count as a plasmon. The lowest zero that is sharp, or has little loss, is the plasmon at 8.73 eV. By axis, the lowest plasmons are: none under 8 eV (a zero at 0.72 eV is too damped) along a, 6.62 eV (a zero at 0.57 eV is too damped) along b and none under 8 eV (a zero at 0.83 eV is too damped) along c.", "Up to 8 eV, the mean ε₂ of the transitions between bands has a local peak of 5.8 at 7.0 eV. It is already over 1 at 0.3 eV, the lowest energy that is looked at, so no onset is given. A clear window, in which it stays under 1 just above the plasmon, is looked for only where the plasmon lies under 5 eV.", "At 633 nm, by axis, ε is 4.6 + 27i along a, −2.9 + 29i along b and −2.8 + 26i along c. Depending on the polarisation, it reflects 56% along a, 61% along b and 60% along c, a contrast of 5 points.", "The absorption of a small sphere of it in water has no strong, clear peak between 0.5 and 5 eV, but rises to 63 μm² per μm³ by 5 eV. The sphere's plasmon needs ε₁ near −3.5 and a small ε₂.", "From 1.43 eV to 2.85 eV, ε₁ is negative for one polarisation and positive for another, and that is the widest of several such stretches. But to count as hyperbolic it has to be larger in size than ε₂ in both, and no such range is 0.05 eV wide. Within that stretch it comes nearest at 2.00 eV, where ε is 3.8 + 27i along a, −3.2 + 28i along b and −3.4 + 25i along c.", "The remaining notes are on the crystal's structure and ground state.", "The crystal lies 29 meV per atom above another structure of this formula, one from the Materials Project in space group P6/mmm.", "DFT often gives a metal weak moments that the real one lacks, so this one's may not be real."]}, "run_times": {"this_property": ["r²SCAN single point with independent-particle optics (4 atoms, 3,072 k-points, 42 empty bands, k·p interpolation between the k-points, spin-polarised): 6.0 min on 16 vCPUs (AMD EPYC)."]}}